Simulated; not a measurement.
{"formula": "SiC", "crystal": "4H-SiC", "space_group": "P6_3mc", "property": "how much a point defect lowers the lattice thermal conductivity", "of": {"defect": "Gd on Si's site", "site": "2a (0, 0, 0)", "charge": -1, "unpaired_electrons": 0, "guest's_distance_from_that_site_in_r²SCAN_Å": 0.04, "masses_amu": {"Gd": 157.2, "Si": 28.1}, "1e20_per_cm3_as_percent_of_the_atoms": 0.1}, "series": ["Defects on Si's site in 4H-SiC, at a charge of −1, as scatterers of heat", "Gd on Si's site in 4H-SiC, at each charge, as a scatterer of heat", "Gd on Si's site in different crystals, at a charge of −1, as a scatterer of heat"], "method": {"programs": "VASP 6.6.1 for the forces, phono3py 4.13 for three-phonon scattering and the Boltzmann equation, FourPhonon 1.3 for four-phonon scattering, and our own scripts for the sum over the three lowest branches, isotope scattering (by Tamura's formula), relaxations, force constants and T-matrix", "steps": ["The defect's spin and starting structure were taken from a separate search of ours in VASP, among several structures. By that search's energies in r²SCAN, set against HSE06's band edges, this is its stable charge for Fermi levels from 1 to 3.14 eV above the valence-band top, in a gap of 3.14 eV.", "It was relaxed in r²SCAN in supercells of 72 and 256 sites, and from r²SCAN's structure in HSE06 and in PBEsol in 72, each at that method's own lattice constants, in a uniform background charge. Since one k-point can distort a defect in the small supercell, r²SCAN relaxed it there with 3 symmetric ones, and the force that one alone then leaves was taken out of the other two methods' relaxations. Its distances and stretching constants are given for the large supercell in r²SCAN, and for the small one in the other two.", "In each of those, force constants were calculated for the guest and its first neighbours, and for any far-moved or spin-bearing atoms and their neighbours, by moves of ±0.02 Å, with symmetry used for equivalent atoms. In r²SCAN's small supercell that was done for the nearest 18 atoms, out to about the second neighbours, and every method takes the outer ones' part from there. HSE06 and PBEsol take the change from the small supercell to the large one from r²SCAN. Further out, to about 8 Å, the change in the force constants comes from the defect's strain and the pure crystal's third-order constants.", "Each phonon's rate of scattering is the T-matrix's, which holds to all orders for one defect in an endless crystal (after Mingo and others, 2010). It's averaged over the defect's orientations, multiplied by the concentration, and added to the phonon's other rates. A rate that is given for a frequency is a weighted mean over the phonons within about 12% of it, each scaled to it as the fourth power (or within about 20% and as the square, for the pure crystal's). So near a sharp resonance it can be far from the rate at that very frequency. Mass and bonds interfere, so their separate parts don't add up to the whole. A resonance here is a frequency at which one scattering channel's phase shift rises through an odd multiple of π/2, where that channel scatters as strongly as it can. It may be sharp or very broad, and is counted only if the shift goes on by at least 0.1π before it falls back. The shifts are found with the crystal's spectrum smoothed over about 0.2% of its highest frequency, so a resonance that needs a sharper feature of that spectrum, such as a flat band's edge, isn't counted. In 200 tests on coarser grids of frequencies and wavevectors, 96% gave the same result within 3%. In the others the lowest resonance moved by up to 60%, or was found on only one grid.", "The pure crystal was relaxed in each method, at 0 K and with no thermal expansion. HSE06's was relaxed in r²SCAN with the hybrid's change in the forces and stress added, as found in a supercell of 72 atoms.", "Its harmonic force constants come from moving each atom by ±0.02 Å, in r²SCAN in a supercell of 256 atoms. HSE06's and PBEsol's are those, plus the method's own difference from r²SCAN in 72 atoms. Each supercell has one k-point, away from Γ, and a cutoff of 420 eV. The dipoles' long-range part has VASP's Born charges in PBEsol, and the electronic permittivity in r²SCAN from our DFT code. It's multiplied by 1.02 in HSE06 and 0.92 in PBEsol, as fitted to their distant force constants.", "Its third- and fourth-order constants were fitted to the forces in small, randomly shaken supercells, in r²SCAN and in PBEsol. HSE06 has no fit of its own. It takes r²SCAN's, with the third order multiplied by 1.03, the ratio of the two methods' cubic forces in one shaken supercell.", "The conductivity is the lattice's alone, with three-phonon, four-phonon and natural isotope scattering, and is a mean over directions unless one is named. Relaxation times were summed over a mesh of 3,703 wavevectors, except in the three lowest branches, which our own script summed over 6,000 distinct ones that crowd towards Γ. There the three- and four-phonon rates are interpolated, with the three-phonon ones near Γ calculated on meshes two and four times as fine. For longer waves than were calculated, both are taken to fall as the square of the frequency. What the full solution of the Boltzmann equation adds to the relaxation times' result was taken from a mesh of 1,125 wavevectors, and the tunnelling between branches was added."], "known_error": "This method missed our pass mark against measurements at 300 K. For 11 impurities that give few free carriers, r²SCAN's added thermal resistivity is typically off by a factor of 1.6, either way, where the mark was 1.5. The worst three are off by 2.5 to 3, and the conductivity itself typically by 22%. Of 21 pairs of their samples that differ clearly, 15 are in the right order. A twelfth impurity gave no result. It's much worse for dopants that give free carriers. For five in Si, 3C-SiC and GaN, the measured added resistivity is typically four times r²SCAN's, and can be far more, probably because the carriers' own scattering is left out. So these values aren't those of a crystal with that many free carriers. The change in the force constants is cut off beyond the nearest atoms, in every method alike. Against r²SCAN's own forces for a frozen sound wave, on ten dopants, that put the bonds' part of the scattering off by about 10% in the middle of the acoustic band, and by a typical factor of 1.5 (2.7 at worst) at the lowest frequencies tested, either way. Against published calculations of 12 defects, r²SCAN's added resistivity is within 40% for nine. For three shallow dopants it's about two to four times smaller than theirs, which we haven't explained."}, "results": {"r²SCAN": {"mean_conductivity_at_300_K_without_free_carriers_W_per_m_K": {"pure": 412, "1e17 per cm³": 407, "1e18 per cm³": 380, "1e19 per cm³": 285, "1e20 per cm³": 124, "1e21 per cm³": 32.8}, "defects_per_cm3_that_lower_it_by": {"a tenth": 1.5e+18, "half": 3.1e+19}, "with_1e20_defects_per_cm3": {"fall_at_300_K_percent": 70, "added_thermal_resistivity_at_300_K_m_K_per_kW": 5.7, "conductivity_at_300_K_with_part_of_the_scattering_W_per_m_K": {"the change of mass alone": 140, "the change of the bonds alone": 180}, "other_conductivities_W_per_m_K": {"across c, at 300 K": {"pure": 438, "with_defects": 129}, "along c, at 300 K": {"pure": 360, "with_defects": 112}, "at 200 K": {"pure": 898, "with_defects": 165}, "at 400 K": {"pure": 260, "with_defects": 102}, "at 600 K": {"pure": 150, "with_defects": 76.2}, "with boundaries that limit free paths to 20 nm, at 300 K": {"pure": 32.1, "with_defects": 25.3}, "with boundaries that limit free paths to 100 nm, at 300 K": {"pure": 93.8, "with_defects": 53.1}, "with boundaries that limit free paths to 1000 nm, at 300 K": {"pure": 233, "with_defects": 80.0}}, "below_which_half_of_the_heat_is_carried_by_relaxation_times_at_300_K": {"frequency_THz": {"pure": 5.1}, "free_path_nm": {"pure": 700}}, "mean_scattering_rates_of_phonons_at_300_K_per_ns": {"2 THz": {"by_the_defects": 7.0, "by_their_mass_alone": 2.2, "by_their_bonds_alone": 0.61, "in_the_pure_crystal": 1.9}, "3 THz": {"by_the_defects": 970, "by_their_mass_alone": 21, "by_their_bonds_alone": 3.8, "in_the_pure_crystal": 6.6}, "4 THz": {"by_the_defects": 140, "by_their_mass_alone": 250, "by_their_bonds_alone": 21, "in_the_pure_crystal": 6.6}, "6 THz": {"by_the_defects": 66, "by_their_mass_alone": 180, "by_their_bonds_alone": 350, "in_the_pure_crystal": 22}, "8 THz": {"by_the_defects": 89, "by_their_mass_alone": 66, "by_their_bonds_alone": 130, "in_the_pure_crystal": 30}, "12 THz": {"by_the_defects": 89, "by_their_mass_alone": 66, "by_their_bonds_alone": 54, "in_the_pure_crystal": 100}}}, "lowest_resonance": {"frequency_THz": 3.1}, "the_guest's_neighbours": [{"to": "3 C", "distance_Å": 2.23, "stretching_constant_eV_per_Å2": 12.5}, {"to": "1 C", "distance_Å": 2.26, "stretching_constant_eV_per_Å2": 11.2}], "Si's_neighbours_in_the_pure_crystal": [{"to": "4 C", "distance_Å": 1.88, "stretching_constant_eV_per_Å2": 10.2}], "principal_stiffnesses_against_moving_that_atom_alone_eV_per_Å2": {"Gd": [21.4, 23.5, 23.5], "Si in the pure crystal": [25.7, 26.7, 26.7]}}, "HSE06": {"mean_conductivity_at_300_K_without_free_carriers_W_per_m_K": {"pure": 454, "1e17 per cm³": 448, "1e18 per cm³": 417, "1e19 per cm³": 306, "1e20 per cm³": 128, "1e21 per cm³": 33.7}, "defects_per_cm3_that_lower_it_by": {"a tenth": 1.3e+18, "half": 2.8e+19}, "with_1e20_defects_per_cm3": {"fall_at_300_K_percent": 72, "added_thermal_resistivity_at_300_K_m_K_per_kW": 5.6, "conductivity_at_300_K_with_part_of_the_scattering_W_per_m_K": {"the change of mass alone": 146, "the change of the bonds alone": 187}, "other_conductivities_W_per_m_K": {"across c, at 300 K": {"pure": 482, "with_defects": 134}, "along c, at 300 K": {"pure": 396, "with_defects": 117}, "at 200 K": {"pure": 973, "with_defects": 169}, "at 400 K": {"pure": 287, "with_defects": 106}, "at 600 K": {"pure": 165, "with_defects": 80.7}, "with boundaries that limit free paths to 20 nm, at 300 K": {"pure": 33.0, "with_defects": 25.9}, "with boundaries that limit free paths to 100 nm, at 300 K": {"pure": 98.2, "with_defects": 55.0}, "with boundaries that limit free paths to 1000 nm, at 300 K": {"pure": 251, "with_defects": 83.1}}, "below_which_half_of_the_heat_is_carried_by_relaxation_times_at_300_K": {"frequency_THz": {"pure": 5.1}, "free_path_nm": {"pure": 820}}, "mean_scattering_rates_of_phonons_at_300_K_per_ns": {"2 THz": {"by_the_defects": 7.7, "by_their_mass_alone": 2.2, "by_their_bonds_alone": 0.67, "in_the_pure_crystal": 1.8}, "3 THz": {"by_the_defects": 1100, "by_their_mass_alone": 21, "by_their_bonds_alone": 4.3, "in_the_pure_crystal": 6.0}, "4 THz": {"by_the_defects": 120, "by_their_mass_alone": 250, "by_their_bonds_alone": 24, "in_the_pure_crystal": 5.9}, "6 THz": {"by_the_defects": 65, "by_their_mass_alone": 180, "by_their_bonds_alone": 350, "in_the_pure_crystal": 20}, "8 THz": {"by_the_defects": 91, "by_their_mass_alone": 66, "by_their_bonds_alone": 120, "in_the_pure_crystal": 30}, "12 THz": {"by_the_defects": 90, "by_their_mass_alone": 67, "by_their_bonds_alone": 54, "in_the_pure_crystal": 91}}}, "lowest_resonance": {"frequency_THz": 3.0}, "the_guest's_neighbours": [{"to": "3 C", "distance_Å": 2.2, "stretching_constant_eV_per_Å2": 13.6}, {"to": "1 C", "distance_Å": 2.24, "stretching_constant_eV_per_Å2": 11.7}], "Si's_neighbours_in_the_pure_crystal": [{"to": "4 C", "distance_Å": 1.88, "stretching_constant_eV_per_Å2": 10.7}], "principal_stiffnesses_against_moving_that_atom_alone_eV_per_Å2": {"Gd": [21.2, 23.7, 23.7], "Si in the pure crystal": [26.3, 27.4, 27.4]}}, "PBEsol": {"mean_conductivity_at_300_K_without_free_carriers_W_per_m_K": {"pure": 415, "1e17 per cm³": 409, "1e18 per cm³": 381, "1e19 per cm³": 280, "1e20 per cm³": 120, "1e21 per cm³": 32.0}, "defects_per_cm3_that_lower_it_by": {"a tenth": 1.3e+18, "half": 2.8e+19}, "with_1e20_defects_per_cm3": {"fall_at_300_K_percent": 71, "added_thermal_resistivity_at_300_K_m_K_per_kW": 5.9, "conductivity_at_300_K_with_part_of_the_scattering_W_per_m_K": {"the change of mass alone": 135, "the change of the bonds alone": 173}, "other_conductivities_W_per_m_K": {"across c, at 300 K": {"pure": 440, "with_defects": 126}, "along c, at 300 K": {"pure": 363, "with_defects": 109}, "at 200 K": {"pure": 888, "with_defects": 159}, "at 400 K": {"pure": 262, "with_defects": 98.7}, "at 600 K": {"pure": 151, "with_defects": 74.2}, "with boundaries that limit free paths to 20 nm, at 300 K": {"pure": 31.6, "with_defects": 24.8}, "with boundaries that limit free paths to 100 nm, at 300 K": {"pure": 92.0, "with_defects": 52.0}, "with boundaries that limit free paths to 1000 nm, at 300 K": {"pure": 230, "with_defects": 78.2}}, "below_which_half_of_the_heat_is_carried_by_relaxation_times_at_300_K": {"frequency_THz": {"pure": 4.9}, "free_path_nm": {"pure": 850}}, "mean_scattering_rates_of_phonons_at_300_K_per_ns": {"2 THz": {"by_the_defects": 10, "by_their_mass_alone": 2.6, "by_their_bonds_alone": 0.76, "in_the_pure_crystal": 2.2}, "3 THz": {"by_the_defects": 1100, "by_their_mass_alone": 28, "by_their_bonds_alone": 5.0, "in_the_pure_crystal": 6.0}, "4 THz": {"by_the_defects": 98, "by_their_mass_alone": 370, "by_their_bonds_alone": 32, "in_the_pure_crystal": 5.8}, "6 THz": {"by_the_defects": 62, "by_their_mass_alone": 140, "by_their_bonds_alone": 280, "in_the_pure_crystal": 23}, "8 THz": {"by_the_defects": 93, "by_their_mass_alone": 61, "by_their_bonds_alone": 110, "in_the_pure_crystal": 35}, "12 THz": {"by_the_defects": 90, "by_their_mass_alone": 67, "by_their_bonds_alone": 48, "in_the_pure_crystal": 100}}}, "lowest_resonance": {"frequency_THz": 2.9}, "the_guest's_neighbours": [{"to": "3 C", "distance_Å": 2.21, "stretching_constant_eV_per_Å2": 13.0}, {"to": "1 C", "distance_Å": 2.25, "stretching_constant_eV_per_Å2": 11.2}], "Si's_neighbours_in_the_pure_crystal": [{"to": "4 C", "distance_Å": 1.89, "stretching_constant_eV_per_Å2": 10.3}], "principal_stiffnesses_against_moving_that_atom_alone_eV_per_Å2": {"Gd": [20.4, 22.4, 22.4], "Si in the pure crystal": [24.6, 25.6, 25.6]}}}, "agreement": "At 300 K, 1e20 of these defects per cm³ lower the mean conductivity by 70% in r²SCAN, 72% in HSE06 and 71% in PBEsol. So the methods agree closely on the added resistivity, whose largest value is 1.06 times the smallest. Beside that of the Si that it replaces, the guest's mean stiffness is 14% lower in r²SCAN, 15% lower in HSE06 and 14% lower in PBEsol. In r²SCAN the change of mass alone scatters more than that of the bonds; in HSE06 and PBEsol the changes of mass and of the bonds scatter about equally. The lowest resonance is at 3.1 THz in r²SCAN, 3.0 THz in HSE06 and 2.9 THz in PBEsol.", "structure": {"host": {"cell_in_Å": {"r²SCAN": {"a": 3.076, "c": 10.071}, "HSE06": {"a": 3.069, "c": 10.048}, "PBEsol": {"a": 3.079, "c": 10.08}}, "sites_in_r²SCAN": [["Si", "2a", 0.0, 0.0, 0.0], ["Si", "2b", 0.3333, 0.6667, 0.25], ["C", "2a", 0.0, 0.0, 0.1874], ["C", "2b", 0.3333, 0.6667, 0.4381]], "starting_structure": "a calculated one from the Alexandria database"}, "the_guest's_place_in_r²SCAN_as_fractions_of_the_cell": [0.0, 0.0, 0.996], "nearby_atoms_in_r²SCAN_in_Å_from_the_guest_with_x_along_a_and_y_in_the_plane_of_a_and_b": [["Gd", 0.0, 0.0, 0.0], ["C", 1.83, 1.05, -0.72], ["C", -1.83, 1.05, -0.72], ["C", 0.0, -2.11, -0.72], ["C", 0.0, 0.0, 2.26], ["C", 0.0, 0.0, -3.06], ["Si", 1.6, 0.92, -2.51], ["Si", -1.6, 0.92, -2.51], ["Si", 0.0, -1.84, -2.51], ["Si", -1.58, 2.7, 0.02], ["Si", 1.54, -2.72, 0.02], ["Si", 3.13, 0.02, 0.02], ["Si", 1.58, 2.7, 0.02], ["Si", -3.13, 0.02, 0.02], ["Si", -1.54, -2.72, 0.02], ["Si", -1.54, -0.89, 2.62], ["Si", 0.0, 1.78, 2.62], ["Si", 1.54, -0.89, 2.62]]}, "notes": {"on all the methods": ["These values are for this defect alone, spread at random, with no clusters or precipitates. The higher concentrations may be far more than the crystal can dissolve.", "A charged defect comes with free carriers or with other defects that balance its charge, and their own scattering is left out, as is any heat that carriers conduct. For a shallow dopant, the free carriers can scatter more than the dopant does.", "The charge's pull on the ions is included only within the supercell. In 16 tests in r²SCAN, carrying it on to 11 Å by Coulomb's law typically raised the added resistivity by about 10% (from −4 to +21%), so it's probably a little low here, unless other charges screen that pull. The rates at the lowest frequencies typically rose by half, and at most nearly threefold, while some others fell. In 56 more tests it moved the lowest resonance by over 10% in about a tenth, and at most by a factor of two.", "The 4f electrons of Gd are held in the core, as many as Gd³⁺ has.", "Spin–orbit coupling is left out.", "In r²SCAN, the added resistivity at 1e20 per cm³ changes by 4.5% without the finest mesh of wavevectors, by relaxation times, and by 2.4% if the second neighbours' own force constants come from the strain alone.", "In the small supercell, one k-point leaves a force of up to 0.34 eV/Å in r²SCAN on the structure that was relaxed with several. So the defect feels its periodic images strongly there, and the other methods' differences from r²SCAN are less sure.", "The pure crystal's own force constants and scattering rates were calculated once beforehand, in 392 core-hours, which the runs below leave out.", "VASP prints its BRMIX warning once in a charged cell's first, rough run, since that starts from neutral atoms' density. That one is harmless."], "on r²SCAN": ["Left free, it lost some of the symmetry of r²SCAN's structure in the small supercell, but gained only 1 meV by that. The single k-point lacks that symmetry too and is the likely cause, so it was relaxed again with the symmetry held, and that is the structure used."]}, "run_times": ["r²SCAN relaxation in VASP, 4 runs (72 to 256 atoms): 355 to 1,912 s each on 32 vCPUs (AMD EPYC, Intel Xeon).", "r²SCAN relaxation in VASP (72 atoms): 63 s on 16 vCPUs (Intel Xeon).", "r²SCAN force constants in VASP (72 atoms): 1,202 s on 16 vCPUs (Intel Xeon).", "the change in the force constants, and the supercell's stability, 4 runs: 1 to 3 s each on 4 vCPUs (AMD EPYC, Intel Xeon).", "r²SCAN force constants in VASP, 5 runs (256 atoms): 1,393 to 2,680 s each on 32 vCPUs (AMD EPYC, Intel Xeon).", "the change in the force constants, matched between the supercells, 3 runs: 1 to 2 s each on 4 vCPUs (Intel Xeon).", "the T-matrix, and the Boltzmann equation in phono3py, 3 runs: 239 to 343 s each on 16 vCPUs (AMD EPYC, Intel Xeon).", "the scattering's phase shifts, for any resonances, 3 runs: 59 to 71 s each on 16 vCPUs (AMD EPYC, Intel Xeon).", "HSE06 relaxation in VASP (72 atoms): 1,351 s on 16 vCPUs (AMD EPYC).", "HSE06 force constants in VASP (72 atoms): 1,443 s on 16 vCPUs (AMD EPYC).", "PBEsol relaxation in VASP (72 atoms): 96 s on 16 vCPUs (AMD EPYC).", "PBEsol force constants in VASP (72 atoms): 288 s on 16 vCPUs (Intel Xeon)."]}